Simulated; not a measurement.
{"formula": "Ag2HgSnSe4", "space_group": "Pmn2_1", "property": "electric field gradients and quadrupole couplings", "method": {"name": "r²SCAN+rVV10", "program": "dft", "known_error": "These runs use's own PAW data, which differ from the ground state's."}, "notes": ["The gradients are for atoms at rest. Vzz is the tensor's principal value of largest size. A coupling is the size of eQVzz/h, for the isotope's tabulated quadrupole moment Q (Stone, IAEA, INDC(NDS)-0833, 2021). A site's number counts its element's sites in the structure's order.", "Spin–orbit coupling is left out, which can move the gradients at and beside Hg and Sn. In our tests it moved some heavy elements' by next to nothing, and Bi's in Bi₂Se₃ by over half.", "We haven't compared a gradient at Hg with measurement, so the known error doesn't cover it.", "The remaining notes are on the crystal's structure and ground state.", "r²SCAN+rVV10 puts Cu's and Ag's filled d levels too high, so such a compound's gap is typically 0.6 to 1.1 eV too narrow, and can close."], "caution": "Some of these results are doubtful; see the notes after them.", "structure": {"cell": {"a": 8.389, "b": 7.449, "c": 7.073}, "sites": [["Ag", "4b", 0.2438, 0.1795, 0], ["Hg", "2a", 0, 0.3515, 0.47], ["Sn", "2a", 0, 0.6681, 0.9794], ["Se", "2a", 0, 0.3491, 0.853], ["Se", "2a", 0, 0.6825, 0.3411], ["Se", "4b", 0.2555, 0.1562, 0.3665]], "relaxed_in": "r²SCAN+rVV10", "starting_structure": "a measured one from the Crystallography Open Database"}, "values": {"sites": {"Ag": {"Vzz_1e21_V_per_m2": -4.17, "asymmetry": 0.69}, "Hg": {"Vzz_1e21_V_per_m2": 7.38, "asymmetry": 0.84, "Vzz_axis": "at 89° to its shortest bond (to Se)", "isotope": "201Hg", "quadrupole_coupling_size_MHz": 69.1, "highest_NQR_line_MHz": 38.4}, "Sn": {"Vzz_1e21_V_per_m2": 2.0, "asymmetry": 0.77}, "Se1": {"Vzz_1e21_V_per_m2": 25.7, "asymmetry": 0.75}, "Se2": {"Vzz_1e21_V_per_m2": 24.5, "asymmetry": 0.91}, "Se3": {"Vzz_1e21_V_per_m2": 22.2, "asymmetry": 0.65}}}, "ground_state": {"method": "r²SCAN+rVV10", "program": "dft", "energy_above_hull_meV_per_atom": 14, "magnetic_order": "none"}, "notes_on_the_results": {"notes": ["At Ag, Sn, Se1, Se2 and Se3, a coarser mesh of k-points may change the gradient by up to a quarter, or by 0.04 × 10²¹ V/m² where it is small.", "Where the asymmetry is near 1, Vzz's sign and axis say little."]}, "run_times": {"this_property": ["r²SCAN+rVV10 single point with electric field gradients (16 atoms, 448 k-points): 8.2 min on 4 vCPUs (Intel Xeon).", "r²SCAN+rVV10 single point with electric field gradients on a coarser k-mesh as a check (16 atoms, 200 k-points): 1.8 min on 4 vCPUs (Intel Xeon).", "Together these used 40 vCPU-minutes."]}}